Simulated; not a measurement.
{"formula": "K2Zn3(SeO3)4", "space_group": "C2/c", "property": "band gap", "method": {"name": "HSE06, without phonons or spin–orbit coupling, but for the values that name the coupling", "program": "dft", "known_error": "In our tests on crystals other than halides to which it gave 4 to 6 eV, HSE06 missed 14 measured band gaps by 0.4 eV on average, nearly always too narrow, and 28 edges of absorption by as much, either way."}, "notes": ["Coordinates of k are in the reciprocal axes of the conventional cell."], "values": {"band_gap_eV": 5.68, "gap_type": "direct", "valence_top_at": "zone-boundary point k = (1, 0, 0)", "conduction_bottom_at": "zone-boundary point k = (1, 0, 0)", "least_direct_gap_eV": 5.68, "band_gap_with_spin_orbit_eV": 5.68}, "structure": {"cell": {"a": 11.438, "b": 8.662, "c": 13.706, "beta": 93.16}, "sites": [["K", "8f", 0.2115, 0.01, 0.4812], ["Zn", "4e", 0, 0.005, 0.25], ["Zn", "8f", 0.0264, 0.3484, 0.3989], ["Se", "8f", 0.0204, 0.3025, 0.6308], ["Se", "8f", 0.1975, 0.216, 0.2208], ["O", "8f", 0.0645, 0.1452, 0.8549], ["O", "8f", 0.082, 0.4363, 0.9073], ["O", "8f", 0.0872, 0.2669, 0.5246], ["O", "8f", 0.1131, 0.2021, 0.3215], ["O", "8f", 0.1353, 0.3629, 0.1526], ["O", "8f", 0.1386, 0.0569, 0.166]], "relaxed_in": "r²SCAN", "starting_structure": "a calculated one from the Materials Project"}, "ground_state": {"method": "r²SCAN", "program": "dft", "energy_above_hull_meV_per_atom": 0, "band_gap_eV": 4.64, "magnetic_order": "none"}, "notes_on_the_results": {"notes": ["Spin–orbit coupling doesn't change the gap in r²SCAN on this structure, and so is taken not to change HSE06's."]}, "run_times": {"this_property": ["HSE06 single point with band energies (42 atoms, 9 k-points, bands at 7 k-points): 64 s on 16 vCPUs (AMD EPYC).", "r²SCAN+SOC single point with band energies (42 atoms, 16 k-points, with a search for the band edges over many further k-points): 46 s on 16 vCPUs (AMD EPYC).", "Together these used 29 vCPU-minutes.", "Of these, the runs added for a study of the band edges with spin–orbit coupling (methods run: r²SCAN+SOC) used 12 vCPU-minutes.", "A calculation may also rest on runs that weren't added for it."]}}